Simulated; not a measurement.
{"series": "Ions by the loss of Cl from MoOₙCl(OMe), in the gas", "what_changes": "the number of O ligands, n", "about": "These values are gathered from the members' own records, and the series may have further members that aren't given here. A pair of members is compared in the methods that have both. The methods disagree on it if two put it in opposite orders, each by more than any stated margin, and it's otherwise too close to tell if one is within that margin. Signs are counted likewise. A percentage is null where the mean size is within the margin. Agreement between methods doesn't show that they're right.", "quantities": [{"quantity": "the threshold at 0 K of dissociative attachment, with the electron on what is lost, in eV", "methods_and_checks": ["A threshold is the least energy that an electron has to bring for the parts at rest, with no barrier or resonance calculated, and a negative one means that the step gives out energy. Single points in PySCF, in a triple-zeta basis with diffuse functions (quadruple zeta for CCSD(T)), on ωB97X-D3(BJ) structures, with a shared spin–orbit shift and, unless the value is vertical, zero-point energy. A member may never have been made. Each ion has the lowest form that any start reached. Other isomers weren't searched for, and may lie lower. Thresholds of attachment aren't checked against measurements."], "members": [{"member": "e⁻ + MoCl(OMe) → Mo(OMe) + Cl⁻", "ωB97M-V": 0.75, "PBE0-D3(BJ)": 0.76, "r²SCAN-D4": 0.74, "B2GP-PLYP-D3(BJ)": 0.86, "CCSD(T)": 0.8}, {"member": "e⁻ + MoOCl(OMe) → MoO(OMe) + Cl⁻", "ωB97M-V": 0.76, "PBE0-D3(BJ)": 0.77, "r²SCAN-D4": 0.79, "B2GP-PLYP-D3(BJ)": 0.84, "CCSD(T)": 0.74}, {"member": "e⁻ + MoO2Cl(OMe) → MoO2(OMe) + Cl⁻", "ωB97M-V": 0.62, "PBE0-D3(BJ)": 0.77, "r²SCAN-D4": 0.89, "B2GP-PLYP-D3(BJ)": 0.93, "CCSD(T)": 0.77}], "agreement": {"margin": 0.05, "all methods": {"on_each_member's_sign": {"agree": 3, "disagree": 0}, "on_each_pair's_order": {"agree": 0, "disagree": 2, "too_close_to_tell": 1}}, "PBE0-D3(BJ) against ωB97M-V": {"on_each_member's_sign": {"agree": 3, "disagree": 0}, "on_each_pair's_order": {"agree": 0, "disagree": 0, "too_close_to_tell": 3}, "mean_difference": 0.0567, "mean_absolute_difference_as_percent_of_the_mean_size": 8.0, "mean_absolute_difference_in_changes_between_members_as_percent_of_their_mean_size": 100.0}, "r²SCAN-D4 against ωB97M-V": {"on_each_member's_sign": {"agree": 3, "disagree": 0}, "on_each_pair's_order": {"agree": 0, "disagree": 2, "too_close_to_tell": 1}, "mean_difference": 0.0967, "mean_absolute_difference_as_percent_of_the_mean_size": 14.6, "mean_absolute_difference_in_changes_between_members_as_percent_of_their_mean_size": 200.0}, "B2GP-PLYP-D3(BJ) against ωB97M-V": {"on_each_member's_sign": {"agree": 3, "disagree": 0}, "on_each_pair's_order": {"agree": 0, "disagree": 2, "too_close_to_tell": 1}, "mean_difference": 0.167, "mean_absolute_difference_as_percent_of_the_mean_size": 23.5, "mean_absolute_difference_in_changes_between_members_as_percent_of_their_mean_size": 164.3}, "CCSD(T) against ωB97M-V": {"on_each_member's_sign": {"agree": 3, "disagree": 0}, "on_each_pair's_order": {"agree": 0, "disagree": 0, "too_close_to_tell": 3}, "mean_difference": 0.06, "mean_absolute_difference_as_percent_of_the_mean_size": 10.3, "mean_absolute_difference_in_changes_between_members_as_percent_of_their_mean_size": 121.4}}}, {"quantity": "the threshold at 0 K of dissociative ionisation, in eV", "methods_and_checks": ["A threshold is the least energy that an electron has to bring for the parts at rest, with no barrier or resonance calculated, and a negative one means that the step gives out energy. Single points in PySCF, in a triple-zeta basis with diffuse functions (quadruple zeta for CCSD(T)), on ωB97X-D3(BJ) structures, with a shared spin–orbit shift and, unless the value is vertical, zero-point energy. A member may never have been made. Each ion has the lowest form that any start reached. Other isomers weren't searched for, and may lie lower. The check that follows covers only the members that are marked as within it. On 16 measured thresholds of dissociative ionisation (of halomethanes, three hydrides and three carbonyls), ωB97M-V is off by a mean of 0.25 eV (2.1%), which passes the limit of 3% that was set beforehand, as do its trends."], "members": [{"member": "e⁻ + MoCl(OMe) → Mo(OMe)⁺ + Cl + 2 e⁻", "ωB97M-V": 11.45, "PBE0-D3(BJ)": 11.45, "r²SCAN-D4": 11.49, "B2GP-PLYP-D3(BJ)": 11.4, "CCSD(T)": 11.42}, {"member": "e⁻ + MoOCl(OMe) → MoO(OMe)⁺ + Cl + 2 e⁻", "ωB97M-V": 11.96, "PBE0-D3(BJ)": 12.0, "r²SCAN-D4": 12.11, "B2GP-PLYP-D3(BJ)": 11.91, "CCSD(T)": 11.99}, {"member": "e⁻ + MoO2Cl(OMe) → MoO2(OMe)⁺ + Cl + 2 e⁻", "ωB97M-V": 12.91, "PBE0-D3(BJ)": 12.9, "r²SCAN-D4": 12.93, "B2GP-PLYP-D3(BJ)": 12.74, "CCSD(T)": 12.82}], "agreement": {"margin": 0.05, "all methods": {"on_each_member's_sign": {"agree": 3, "disagree": 0}, "on_each_pair's_order": {"agree": 3, "disagree": 0}}, "PBE0-D3(BJ) against ωB97M-V": {"on_each_member's_sign": {"agree": 3, "disagree": 0}, "on_each_pair's_order": {"agree": 3, "disagree": 0}, "mean_difference": 0.01, "mean_absolute_difference_as_percent_of_the_mean_size": 0.1, "mean_absolute_difference_in_changes_between_members_as_percent_of_their_mean_size": 3.4}, "r²SCAN-D4 against ωB97M-V": {"on_each_member's_sign": {"agree": 3, "disagree": 0}, "on_each_pair's_order": {"agree": 3, "disagree": 0}, "mean_difference": 0.07, "mean_absolute_difference_as_percent_of_the_mean_size": 0.6, "mean_absolute_difference_in_changes_between_members_as_percent_of_their_mean_size": 8.9}, "B2GP-PLYP-D3(BJ) against ωB97M-V": {"on_each_member's_sign": {"agree": 3, "disagree": 0}, "on_each_pair's_order": {"agree": 3, "disagree": 0}, "mean_difference": -0.09, "mean_absolute_difference_as_percent_of_the_mean_size": 0.7, "mean_absolute_difference_in_changes_between_members_as_percent_of_their_mean_size": 8.2}, "CCSD(T) against ωB97M-V": {"on_each_member's_sign": {"agree": 3, "disagree": 0}, "on_each_pair's_order": {"agree": 3, "disagree": 0}, "mean_difference": -0.03, "mean_absolute_difference_as_percent_of_the_mean_size": 0.4, "mean_absolute_difference_in_changes_between_members_as_percent_of_their_mean_size": 8.2}}}, {"quantity": "the threshold at 0 K of dissociative attachment, with the electron on what remains, in eV", "methods_and_checks": ["A threshold is the least energy that an electron has to bring for the parts at rest, with no barrier or resonance calculated, and a negative one means that the step gives out energy. Single points in PySCF, in a triple-zeta basis with diffuse functions (quadruple zeta for CCSD(T)), on ωB97X-D3(BJ) structures, with a shared spin–orbit shift and, unless the value is vertical, zero-point energy. A member may never have been made. Each ion has the lowest form that any start reached. Other isomers weren't searched for, and may lie lower. Thresholds of attachment aren't checked against measurements."], "members": [{"member": "e⁻ + MoCl(OMe) → Mo(OMe)⁻ + Cl", "ωB97M-V": 3.6, "PBE0-D3(BJ)": 3.78, "r²SCAN-D4": 3.83, "B2GP-PLYP-D3(BJ)": 3.75, "CCSD(T)": 3.52}, {"member": "e⁻ + MoOCl(OMe) → MoO(OMe)⁻ + Cl", "ωB97M-V": 3.3, "PBE0-D3(BJ)": 3.5, "r²SCAN-D4": 3.63, "B2GP-PLYP-D3(BJ)": 3.41, "CCSD(T)": 3.24}, {"member": "e⁻ + MoO2Cl(OMe) → MoO2(OMe)⁻ + Cl", "ωB97M-V": 2.3, "PBE0-D3(BJ)": 2.61, "r²SCAN-D4": 2.89, "B2GP-PLYP-D3(BJ)": 2.74, "CCSD(T)": 2.42}], "agreement": {"margin": 0.05, "all methods": {"on_each_member's_sign": {"agree": 3, "disagree": 0}, "on_each_pair's_order": {"agree": 3, "disagree": 0}}, "PBE0-D3(BJ) against ωB97M-V": {"on_each_member's_sign": {"agree": 3, "disagree": 0}, "on_each_pair's_order": {"agree": 3, "disagree": 0}, "mean_difference": 0.23, "mean_absolute_difference_as_percent_of_the_mean_size": 7.5, "mean_absolute_difference_in_changes_between_members_as_percent_of_their_mean_size": 10.0}, "r²SCAN-D4 against ωB97M-V": {"on_each_member's_sign": {"agree": 3, "disagree": 0}, "on_each_pair's_order": {"agree": 3, "disagree": 0}, "mean_difference": 0.383, "mean_absolute_difference_as_percent_of_the_mean_size": 12.5, "mean_absolute_difference_in_changes_between_members_as_percent_of_their_mean_size": 27.7}, "B2GP-PLYP-D3(BJ) against ωB97M-V": {"on_each_member's_sign": {"agree": 3, "disagree": 0}, "on_each_pair's_order": {"agree": 3, "disagree": 0}, "mean_difference": 0.233, "mean_absolute_difference_as_percent_of_the_mean_size": 7.6, "mean_absolute_difference_in_changes_between_members_as_percent_of_their_mean_size": 25.4}, "CCSD(T) against ωB97M-V": {"on_each_member's_sign": {"agree": 3, "disagree": 0}, "on_each_pair's_order": {"agree": 3, "disagree": 0}, "mean_difference": -0.00667, "mean_absolute_difference_as_percent_of_the_mean_size": 2.8, "mean_absolute_difference_in_changes_between_members_as_percent_of_their_mean_size": 15.4}}}]}